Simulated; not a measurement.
{"formula": "CeSi5", "space_group": "Immm", "property": "optical response and colour of a metal", "method": {"name": "r²SCAN", "program": "dft", "known_error": "In our tests on 21 metals, its reflectance near 633 nm missed the measured one by 4 percentage points in the median, but by 19 to 28 in copper, TiN and AuAl₂, and in an earlier test by 38 in VN."}, "notes": ["The spectrum is that of independent particles, without local fields or spin–orbit coupling. The free electrons' damping isn't calculated, but taken as 0.1 eV. The transitions between bands are smeared by 0.1 eV, and their lifetimes, which would smooth peaks and dips, are left out.", "A reflectance is a flat surface's at normal incidence, and the colour is that of its mirror reflection in daylight. They and ε are means over polarisations. The film is free-standing and has that mean ε, and the sunlight is AM1.5G. The sphere is far smaller than the wavelength, and a value for a range is a mean over photon energy. The dip is the lowest clear local minimum from 390 to 750 nm, and its place is only rough.", "These are the figures of the magnetic order that is given, and can change much with that order. The plasma energy and colour can be far off if the moments are false. Correlation, which makes the electrons of a narrow f band heavier, is left out, so the real plasma energies are probably lower. r²SCAN misplaces the f levels of Ce, so the transitions from or to them are unreliable.", "The lowest plasmon is taken as the first energy at which ε₁ rises through zero with an ε₂ under 2, or under 5 if that zero is sharp. The strongest peak of energy loss can lie far higher. Over 8 eV ε₁ often grazes zero, so the plasmon can be many eV wide, and another zero could have counted. Its energy hasn't been tested against measurement.", "The remaining notes are on the crystal's structure and ground state.", "r²SCAN leaves the 4f electron of trivalent Ce at the Fermi level, which can make an insulator a metal. A partly filled 4f shell has several states in r²SCAN, and a calculation can end in one that is up to 0.1 eV per atom above the lowest."], "caution": "The crystal's structure or ground state is in some doubt; see the notes after the results.", "values": {"unscreened_plasma_energy_of_free_electrons_eV": 5.18, "least_unscreened_plasma_energy_over_polarisations_eV": 3.89, "polarisation_of_plasmon_and_onset": "along a", "lowest_plasmon_eV": 16.46, "interband_onset_eV": null, "reflectance_percent": {"450 nm": 57, "550 nm": 62, "633 nm": 64, "650 nm": 65}, "permittivity_at_633_nm": {"ε1": -3.8, "ε2": 30}, "dip_in_reflectance": {"wavelength_nm": 450, "reflectance_percent": 57}, "interband_ε2": {"0.5 eV": 72, "0.75 eV": 59, "1 eV": 55, "1.25 eV": 40, "1.5 eV": 35, "2 eV": 29, "3 eV": 22, "5 eV": 11}, "plasmonic_quality_−ε1/ε2_at_633_nm": 0.13, "colour_CIELAB": {"L*": 83, "a*": 1, "b*": 4, "C*": 4}, "sunlight_absorbed_by_an_opaque_piece_percent": 35, "daylight_through_a_10_nm_film_percent": 16, "width_of_hyperbolic_range_eV": 0.0, "absorption_of_a_small_sphere_in_water_um2_per_um3": {"400 to 700 nm": 10, "700 to 1350 nm": 3.2}, "mean_interband_ε2_from_800_to_2500_nm": 51}, "structure": {"cell": {"a": 3.739, "b": 6.044, "c": 9.294}, "sites": [["Ce", "2a", 0, 0, 0], ["Si", "2d", 0.5, 0, 0.5], ["Si", "8l", 0, 0.195, 0.3278]], "relaxed_in": "r²SCAN", "starting_structure": "a calculated one from the Materials Project"}, "ground_state": {"method": "r²SCAN", "program": "dft", "energy_above_hull_meV_per_atom": 154, "magnetic_order": "ferromagnetic", "kind_of_order_is_decided_in_this_method": false}, "notes_on_the_results": {"notes": ["The free electrons' plasma energy is 5.18 eV (5.8 along a, 3.9 along b and 5.7 along c). The plasmon is given for light polarised along a, where the crystal conducts best. With the transitions between bands, the lowest plasmon lies at 16.46 eV, where that polarisation's ε₁ rises through zero and ε₂, with the free electrons' part, is 0.15.", "For light polarised along a, the ε₂ of the transitions between bands is already over 1 at 0.3 eV, the lowest energy that is looked at, so no onset is given. A clear window, in which it stays under 1 just above the plasmon, is looked for only where the plasmon lies under 5 eV.", "At 633 nm, by axis, ε is −14 + 24i along a, 13 + 31i along b and −10 + 34i along c. Depending on the polarisation, it reflects 70% along a, 56% along b and 67% along c, a contrast of 13 points by the unrounded values.", "The absorption of a small sphere of it in water has no strong, clear peak between 0.5 and 5 eV, but rises to 41 μm² per μm³ by 5 eV. The sphere's plasmon needs ε₁ near −3.5 and a small ε₂.", "From 0.65 eV to 3.43 eV, ε₁ is negative for one polarisation and positive for another. But to count as hyperbolic it has to be larger in size than ε₂ in both, and no such range is 0.05 eV wide. Within that stretch it comes nearest at 1.70 eV, where ε is −20 + 33i along a, 15 + 25i along b and −12 + 48i along c.", "The remaining notes are on the crystal's structure and ground state.", "The magnetic order is undecided, since the lowest states are too close to rank with confidence. DFT often gives a metal weak moments that the real one lacks, so this one's may not be real."]}, "run_times": {"this_property": ["r²SCAN single point with independent-particle optics (6 atoms, 864 k-points, 44 empty bands, spin-polarised): 21 min on 4 vCPUs (AMD EPYC)."]}}